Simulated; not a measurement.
{"formula": "BaGdF5", "space_group": "C2/c", "property": "relaxed structure and formation energy", "method": {"name": "r²SCAN", "program": "dft", "known_error": "On oxides and halides in our tests, it missed measured formation enthalpies by 0.07 eV per atom and volumes by 1% on average. Its competing phases and elements may have used any of our builds. Put on one zero, their energies agreed within 0.13 meV per atom in nine of ten, but about one magnetic run in fifty ended in another state."}, "notes": ["A learned potential took the relaxation's first steps, and DFT finished it. No distortion of lower symmetry was looked for, except any that an order of spins or orbitals brings, so the crystal may be unstable against one.", "The hull is built from a list of measured and predicted phases of these elements, in the same method. Most of those were relaxed by a learned potential and then loosely by DFT, which in a few left the potential's cell as it was.", "A label such as F1 counts that element's sites, in the structure's order.", "The formation energy is relative to bcc Ba, ferromagnetic hcp Gd and F₂ molecules.", "Our list of phases has no other structure of this formula, so none was compared.", "The gap of a halide in r²SCAN is typically 25 to 35% too narrow, by our tests.", "r²SCAN can choose the wrong magnetic order, or give one to a crystal that really has none."], "caution": "Some of these results are doubtful; see the notes after them.", "values": {"formation_energy_eV_per_atom": -4.334, "energy_above_hull_meV_per_atom": 0, "cohesive_energy_eV_per_atom": 5.83, "band_gap_eV": 6.37, "gap_is_direct": false, "least_direct_gap_eV": 6.72, "density_g_per_cm3": 6.01, "volume_Å3_per_atom": 15.37, "magnetic_order": "ferromagnetic", "kind_of_order_is_decided_in_this_method": false, "net_moment_μB_per_formula_unit": 7.0, "dimensions_of_bonding": 3, "is_polar": false, "nearest_neighbours_Å": {"Gd–F": 2.28, "Ba–F": 2.69}, "neighbours": {"Ba": "10 F (8 at 2.69 to 2.73 and 2 at 3.09 Å)", "Gd": "8 F at 2.28 to 2.35 Å [GdF₈ square antiprism]", "F1": "2 Gd at 2.35 Å (143° apart) and 2 Ba at 3.09 Å", "F2": "1 Gd at 2.31 Å and 3 Ba (1 at 2.69, 1 at 2.71 and 1 at 2.73 Å)", "F3": "2 Gd at 2.28 and 2.33 Å (112° apart) and 1 Ba at 2.70 Å"}, "shortest_distances_of_other_pairs_Å": {"Gd–Gd": 3.84, "Ba–Gd": 3.97}, "lowest_mixture_of_other_formulas": [{"formula": "BaGd2F8", "space_group": "C2/m", "share_of_atoms": 0.786, "formation_energy_eV_per_atom": -4.365, "structure_is_by_analogy": true}, {"formula": "BaF2", "space_group": "Fm-3m", "share_of_atoms": 0.214, "formation_energy_eV_per_atom": -4.183, "structure_is_from": "the Materials Project"}], "energy_above_that_mixture_meV_per_atom": -8}, "structure": {"cell": {"a": 4.453, "b": 16.323, "c": 5.929, "beta": 92.72}, "sites": [["Ba", "4e", 0, 0.1738, 0.25], ["Gd", "4e", 0, 0.4255, 0.25], ["F", "4e", 0, 0.8798, 0.25], ["F", "8f", 0.0107, 0.3145, 0.008], ["F", "8f", 0.2291, 0.4642, 0.5956]], "relaxed_in": "r²SCAN", "before_relaxation": {"source": "a guess, made by putting other elements into another crystal's structure, and relaxing or resizing it with learned potentials", "space_group": "C2/c", "cell": {"a": 4.449, "b": 16.294, "c": 5.919, "beta": 92.82}, "sites": [["Ba", "4e", 0, 0.174, 0.25], ["Gd", "4e", 0, 0.4253, 0.25], ["F", "4e", 0, 0.8796, 0.25], ["F", "8f", 0.0114, 0.3142, 0.008], ["F", "8f", 0.2286, 0.4638, 0.5963]]}}, "notes_on_the_results": {"notes": ["The lowest orders that were compared lie within 1 meV per magnetic atom of each other, so in this method the crystal would order only below about 10 K, if at all, unless other pairs of spins couple more strongly.", "Through its 10 F, Ba shares faces with 2 Gd, edges with 6 Ba and 3 Gd, and corners with 2 Ba and 2 Gd. Through its 8 F, Gd shares faces with 2 Ba, edges with 3 Ba and 2 Gd, and corners with 2 Ba and 2 Gd.", "The relaxed crystal is itself among the listed phases, one built by analogy with a form of BaYF₅.", "The magnetic order is undecided, since the lowest states are too close to rank with confidence.", "The gap depends on the order: in r²SCAN and on the same k-points, another state, with opposed spins and no net moment, has a gap that is 0.09 eV wider.", "The band gap runs from the top of the valence bands at Γ in the majority spin to the bottom of the conduction bands at the zone-boundary point k = (0.5, 0.5, 0) in the other. The least direct gap within one spin lies at Γ. Here k is in the reciprocal axes of the conventional cell."]}, "run_times": {"relaxation_and_ground_state": ["The learned potential PET-OMat, first guess at the structure, which DFT may not use (14 atoms): 9 s on 4 vCPUs (AMD EPYC).", "r²SCAN single point, 6 runs (spin-polarised): from 16 s (14 atoms, 40 k-points, light settings) to 30 s (28 atoms, 20 k-points, light settings) on 4 vCPUs (Intel Xeon), summing to 2.4 min.", "r²SCAN single point, 7 runs (spin-polarised): from 5 s (28 atoms, 24 k-points, light settings) to 15 s (14 atoms, 200 k-points) on 16 vCPUs, summing to 78 s.", "r²SCAN relaxation (14 atoms, 40 k-points, spin-polarised, 6 steps): 7 s on 16 vCPUs (AMD EPYC).", "r²SCAN single point with band energies, 2 runs (14 atoms, 200 k-points, spin-polarised): 20 s (bands at 29 k-points) and 30 s (bands at 121 k-points) on 16 vCPUs (Intel Xeon).", "Together these used 46 vCPU-minutes."]}}